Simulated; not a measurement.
{"formula": "Ca6GaN5", "space_group": "P6_3/mcm", "property": "pair of antisites", "of": {"defect": "Ca and Ga on each other's sites", "charge": 0}, "method": {"name": "r²SCAN supercell, relaxed in a fixed cell", "program": "dft", "known_error": "It wasn't checked against measurement; in our tests larger cells changed it by up to 0.52 eV, and may change it by more where the two atoms aren't neighbours or leave their sites."}, "notes": ["Two nearby atoms of unlike elements, from among Ca and Ga, were exchanged in a supercell of 72 atoms that repeats every 10.9 Å, and all atoms were relaxed in the fixed cell.", "Only the neutral defect was calculated, though in a crystal with a gap a charged one may cost less."], "structure": {"cell": {"a": 6.287, "c": 12.131}, "sites": [["Ca", "12k", 0.4099, 0, 0.1228], ["Ga", "2a", 0, 0, 0.25], ["N", "4d", "1/3", "2/3", 0], ["N", "6g", 0.7036, 0, 0.25]], "relaxed_in": "r²SCAN", "starting_structure": "a calculated one from the Materials Project"}, "values": {"energy_to_exchange_two_nearby_atoms_eV": 3.09}, "ground_state": {"method": "r²SCAN", "program": "dft", "energy_above_hull_meV_per_atom": 0, "magnetic_order": "none"}, "notes_on_the_results": {"notes": ["The pair is Ca–Ga (3.00 Å), whose exchange takes 3.09 eV.", "The mean distance to the atoms that were nearest to each site goes from 2.41 to 1.92 Å with Ga on Ca's site (3 N) and from 1.86 to 2.22 Å with Ca on Ga's site (3 N). The distances that shorten by 0.4 Å or more, to under 3.6 Å, are 3 Ga–N from 2.41 to 1.92 Å, 2 Ca–Ca from 4.02 to 3.53 Å, 1 Ga–Ga from 4.02 to 3.54 Å and 2 N–N from 3.76 to 3.29 Å. In all, 1 Ga and 1 Ca move by 0.8 to 0.9 Å.", "The crystal's gap in r²SCAN is 1.07 eV, and the swap leaves 4.0 electrons in it, about 0.3 eV above the valence band. Further filled levels lie up to about 0.2 eV above the valence band.", "A learned potential (PET-OMat) gave DFT its first guess, and found no other low minimum by pushing the atoms around this pair, leaving aside any in which it goes back.", "The remaining notes are on the crystal's structure and ground state.", "At its size, the gap in r²SCAN is typically 20 to 40% too narrow, by our tests, and can be under half the real one."]}, "run_times": {"this_property": ["The learned potential PET-OMat, relaxations of a supercell with an antisite pair (72 atoms, 1 defect position): 38 s on 16 vCPUs (AMD EPYC).", "r²SCAN relaxation in a fixed cell, 2 runs (72 atoms, 2×2×2 k-mesh): 33 s (5 steps) and 43 s (6 steps) on 16 vCPUs (AMD EPYC).", "r²SCAN single point, 3 runs (72 atoms): from 39 s to 59 s (both of those: 2×2×2 k-mesh, spin-polarised) on 16 vCPUs (AMD EPYC), summing to 2.6 min.", "r²SCAN single point, 2 runs (24 atoms): 12 s (24 k-points) and 14 s (81 k-points) on 4 vCPUs (AMD EPYC).", "Together these used 73 vCPU-minutes.", "Its runs, timed or not, include those on the perfect crystal."]}}